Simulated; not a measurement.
{"formula": "ZrNbAg", "space_group": "P4/nmm", "property": "optical response and colour of a metal", "method": {"name": "r²SCAN", "program": "dft", "known_error": "In our tests on 21 metals, its reflectance near 633 nm missed the measured one by 4 percentage points in the median, but by 19 to 28 in copper, TiN and AuAl₂, and in an earlier test by 38 in VN."}, "notes": ["The spectrum is that of independent particles, without local fields or spin–orbit coupling. The free electrons' damping isn't calculated, but taken as 0.1 eV. The transitions between bands are smeared by 0.1 eV, and their lifetimes, which would smooth peaks and dips, are left out.", "A reflectance is a flat surface's at normal incidence, and the colour is that of its mirror reflection in daylight. They and ε are means over polarisations. The film is free-standing and has that mean ε, and the sunlight is AM1.5G. The sphere is far smaller than the wavelength, and a value for a range is a mean over photon energy.", "r²SCAN puts the filled d bands of Ag too high, so any transitions from them begin too low, in a true metal by some tenths of an eV.", "The lowest plasmon is taken as the first energy at which ε₁ rises through zero with an ε₂ under 2, or under 5 if that zero is sharp. The strongest peak of energy loss can lie far higher. Over 8 eV ε₁ often grazes zero, so the plasmon can be many eV wide, and another zero could have counted. Its energy hasn't been tested against measurement."], "structure": {"origin_choice": 2, "cell": {"a": 3.425, "c": 9.833}, "sites": [["Zr", "2c", 0.25, 0.25, 0.2463], ["Nb", "2c", 0.25, 0.25, 0.576], ["Ag", "2c", 0.25, 0.25, 0.9243]], "relaxed_in": "r²SCAN", "starting_structure": "a calculated one from the Alexandria database"}, "values": {"unscreened_plasma_energy_of_free_electrons_eV": 4.78, "least_unscreened_plasma_energy_over_polarisations_eV": 3.9, "polarisation_of_plasmon_and_onset": "across c", "lowest_plasmon_eV": 11.02, "interband_onset_eV": null, "reflectance_percent": {"450 nm": 56, "550 nm": 59, "633 nm": 56, "650 nm": 56}, "permittivity_at_633_nm": {"ε1": 3.9, "ε2": 27}, "interband_ε2": {"0.5 eV": 47, "0.75 eV": 35, "1 eV": 30, "1.25 eV": 27, "1.5 eV": 27, "2 eV": 27, "3 eV": 17, "5 eV": 12}, "colour_CIELAB": {"L*": 81, "a*": -2, "b*": 2, "C*": 3}, "sunlight_absorbed_by_an_opaque_piece_percent": 40, "daylight_through_a_10_nm_film_percent": 17, "width_of_hyperbolic_range_eV": 0.0, "absorption_of_a_small_sphere_in_water_um2_per_um3": {"400 to 700 nm": 12, "700 to 1350 nm": 4.9}, "mean_interband_ε2_from_800_to_2500_nm": 31}, "ground_state": {"method": "r²SCAN", "program": "dft", "energy_above_hull_meV_per_atom": 8, "magnetic_order": "none"}, "notes_on_the_results": {"notes": ["The free electrons' plasma energy is 4.78 eV (5.2 across c and 3.9 along c). The plasmon is given for light polarised across c, where the crystal conducts best. That polarisation's ε₁ first rises through zero at 1.41 eV, but with an ε₂ of 27 that is too damped to count as a plasmon. The lowest zero that is sharp, or has little loss, is the plasmon at 11.02 eV.", "For light polarised across c, the ε₂ of the transitions between bands is already over 1 at 0.3 eV, the lowest energy that is looked at, so no onset is given. A clear window, in which it stays under 1 just above the plasmon, is looked for only where the plasmon lies under 5 eV.", "The absorption of a small sphere of it in water has no strong, clear peak between 0.5 and 5 eV, but rises to 44 μm² per μm³ by 5 eV. The sphere's plasmon needs ε₁ near −3.5 and a small ε₂.", "From 1.13 eV to 1.41 eV, ε₁ is negative for one polarisation and positive for another, and that is the widest of several such stretches. But to count as hyperbolic it has to be larger in size than ε₂ in both, and no such range is 0.05 eV wide. Within that stretch it comes nearest at 1.24 eV, where ε is −3.3 + 30i across c and 6.9 + 24i along c."]}, "run_times": {"this_property": ["r²SCAN single point with independent-particle optics (6 atoms, 486 k-points, 54 empty bands): 7.1 min on 4 vCPUs (AMD EPYC)."]}}